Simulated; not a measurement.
{"formula": "C10H18O6", "space_group": "P2_1/c", "property": "orbital make-up of the electronic states", "method": {"name": "r²SCAN+rVV10, with Löwdin's projections of the states", "program": "our DFT code", "known_error": "In our tests on 61 crystals, our DFT code and VASP agreed within 0.05 eV on a centre and 1 point on a share nine times in ten, but another choice of orbitals often changes a share by 10 to 60% of itself, and typically moves a centre by 0.1 eV, or by 0.3 for an early metal's d and 0.7 for a metal's p."}, "notes": ["Our DFT code projects the states on free atoms' orbitals, made orthogonal by Löwdin's method, and our own script averages over energy, so counts and shares are approximate.", "A shell's centre is the mean energy of the middle 80% of its filled states, over all its element's atoms, and its marks are the means around their 10% and 90% points. Its count includes its share of the bonds, so a formally empty shell has one too.", "What a shell has below the lowest energy that is counted, as in the 2s bands of N, O and F, is left out, so its count can be short.", "Energies are from the valence-band top, and states are counted down to −12 eV. A shell may have gaps between its marks, so its centre is a mean and needn't be a level. Weight in a distant band can pull a mark far out, and the centre too.", "The shares of the highest filled and the lowest empty state are means over any states that are degenerate with them. Those within 0.3 eV can differ, since a flatter band nearby can outweigh that state.", "The rest of the states lies in shells that aren't named, such as most elements' outer s, or in no orbital, as between the atoms.", "The remaining notes are on the crystal's structure and ground state.", "In a crystal of molecules, the gap in r²SCAN+rVV10 was typically 35 to 45% narrower than by G₀W₀ in our tests."], "structure": {"cell": {"a": 6.375, "b": 5.828, "c": 14.382, "beta": 116.2}, "sites": [["C", "4e", 0.0603, 0.1631, 0.3423], ["C", "4e", 0.1316, 0.5171, 0.0135], ["C", "4e", 0.1591, 0.5422, 0.914], ["C", "4e", 0.1967, 0.7061, 0.1829], ["C", "4e", 0.2302, 0.7233, 0.0848], ["H", "4e", 0.0714, 0.1312, 0.2696], ["H", "4e", 0.0673, 0.6973, 0.8742], ["H", "4e", 0.1442, 0.6209, 0.5436], ["H", "4e", 0.2531, 0.6327, 0.7262], ["H", "4e", 0.2522, 0.142, 0.9599], ["H", "4e", 0.3018, 0.012, 0.8013], ["H", "4e", 0.3105, 0.1713, 0.6386], ["H", "4e", 0.3434, 0.5668, 0.9324], ["H", "4e", 0.4163, 0.74, 0.1053], ["O", "4e", 0.1928, 0.1313, 0.8848], ["O", "4e", 0.2587, 0.1879, 0.5641], ["O", "4e", 0.3402, 0.5216, 0.2437]], "relaxed_in": "r²SCAN+rVV10", "starting_structure": "a measured one from the Crystallography Open Database"}, "values": {"filled_shells": {"C 2p": {"electrons_per_atom": 2.7, "centre_eV": -4.9, "lower_mark_eV": -8.9, "upper_mark_eV": -1.5}, "H 1s": {"electrons_per_atom": 0.6, "centre_eV": -5.36, "lower_mark_eV": -9.6, "upper_mark_eV": -2.0}, "O 2p": {"electrons_per_atom": 4.8, "centre_eV": -3.9, "lower_mark_eV": -8.4, "upper_mark_eV": -0.8}}, "shares_within_0.3_eV_of_the_valence_band_top_percent": {"O 2p": 49, "C 2p": 41, "H 1s": 8, "the rest": 2}, "shares_within_0.3_eV_of_the_conduction_band_bottom_percent": {"H 1s": 46, "C 2p": 20, "O 2p": 3, "the rest": 31}, "shares_of_the_highest_filled_state_percent": {"O 2p": 48, "C 2p": 43, "H 1s": 7, "the rest": 2}, "shares_of_the_lowest_empty_state_percent": {"H 1s": 50, "C 2p": 18, "O 2p": 2, "the rest": 30}}, "ground_state": {"method": "r²SCAN+rVV10", "program": "our DFT code", "energy_above_hull_meV_per_atom": 147, "magnetic_order": "none"}, "notes_on_the_results": {"notes": ["The remaining notes are on the crystal's structure and ground state.", "Its volume ends 6% smaller than in the measured structure from which it began. The calculation leaves out thermal and zero-point expansion."]}, "run_times": {"this_property": ["Our DFT code, r²SCAN+rVV10 single point with density of states (68 atoms, 60 k-points, 450-point k-mesh for the density of states): 85 s on 16 vCPUs (AMD EPYC)."]}}